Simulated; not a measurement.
{"formula": "Ni2MnTe6", "space_group": "C2/m", "property": "orbital make-up of the electronic states", "method": {"name": "r²SCAN+rVV10, with Löwdin's projections of the states", "program": "our DFT code", "known_error": "In our tests on 61 crystals, our DFT code and VASP agreed within 0.05 eV on a centre and 1 point on a share nine times in ten, but another choice of orbitals often changes a share by 10 to 60% of itself, and typically moves a centre by 0.1 eV, or by 0.3 for an early metal's d and 0.7 for a metal's p."}, "notes": ["Our DFT code projects the states on free atoms' orbitals, made orthogonal by Löwdin's method, and our own script averages over energy, so counts and shares are approximate.", "A shell's centre is the mean energy of the middle 80% of its filled states, over all its element's atoms, and its marks are the means around their 10% and 90% points. Its count includes its share of the bonds, so a formally empty shell has one too.", "Energies are from the Fermi level, and states are counted down to −12 eV, or −17 for Te 5s and Te 5p. A shell may have gaps between its marks, so its centre is a mean and needn't be a level. Weight in a distant band can pull a mark far out, and the centre too.", "Densities of states are of both spins, and are converged to about 5%, except beside narrow peaks and in dips. Those at the Fermi level are averaged over about 0.1 eV, so beside a steep edge they take in its tail.", "The rest of the states lies in shells that aren't named, such as most elements' outer s, or in no orbital, as between the atoms. Most metals' empty p shells aren't projected on, so their neighbours' counts and shares take in part of that weight.", "These states are calculated without spin–orbit coupling, which would split Te 5p.", "The remaining notes are on the crystal's structure and ground state.", "r²SCAN+rVV10 can give a metal moments that are too large, or that the real one lacks, and can choose the wrong order."], "caution": "The crystal's structure or ground state is in some doubt; see the notes after the results.", "values": {"filled_shells": {"Ni 3d": {"electrons_per_atom": 8.8, "centre_eV": -2.69, "lower_mark_eV": -4.1, "upper_mark_eV": -1.6}, "Mn 3d": {"electrons_per_atom": 5.5, "centre_eV": -3.42, "lower_mark_eV": -4.7, "upper_mark_eV": -1.7}, "Te 5s": {"electrons_per_atom": 1.9, "centre_eV": -11.6, "lower_mark_eV": -12.9, "upper_mark_eV": -7.9}, "Te 5p": {"electrons_per_atom": 4.3, "centre_eV": -3.27, "lower_mark_eV": -5.5, "upper_mark_eV": -0.9}}, "states_at_the_fermi_level_per_eV_per_atom": 0.51, "mean_states_per_eV_per_atom_in_ranges_from_the_fermi_level": {"−1.5 to 0 eV": 0.49, "−0.3 to 0 eV": 0.43, "0 to 0.3 eV": 0.52, "0 to 1.5 eV": 0.71}, "shares_at_the_fermi_level_percent": {"Te 5p": 69, "Ni 3d": 17, "Mn 3d": 9, "Te 5s": 2, "the rest": 4}, "states_at_the_fermi_level_per_eV_per_atom_of_its_element": {"Ni 3d": 0.38, "Mn 3d": 0.41, "Te 5s": 0.013, "Te 5p": 0.52}}, "structure": {"cell": {"a": 12.096, "b": 3.794, "c": 10.676, "beta": 114.11}, "sites": [["Ni", "4i", 0.333, 0, 0.6653], ["Mn", "2a", 0, 0, 0], ["Te", "4i", 0.009, 0, 0.257], ["Te", "4i", 0.3213, 0, 0.4214], ["Te", "4i", 0.3268, 0, 0.9042]], "relaxed_in": "r²SCAN+rVV10", "starting_structure": "a calculated one from the Alexandria database"}, "ground_state": {"method": "r²SCAN+rVV10", "program": "our DFT code", "energy_above_hull_meV_per_atom": 37, "magnetic_order": "antiferromagnetic", "kind_of_order_is_decided_in_this_method": false}, "notes_on_the_results": {"notes": ["Within 1.5 eV of the Fermi level the density of states, per eV and atom and averaged over about 0.1 eV, is highest (0.94) at the lower end of that range. Within 1.5 eV of the Fermi level it is lowest (0.33) at −0.50 eV.", "The remaining notes are on the crystal's structure and ground state.", "Started from a learned potential's guess instead, DFT relaxes the crystal into another form, with space group C2/m and 24.02 Å³ per atom, which is 7 meV per atom lower, and which the energy above the hull doesn't count.", "The magnetic order is undecided, since the lowest states are too close to rank with confidence."]}, "run_times": {"this_property": ["Our DFT code, r²SCAN+rVV10 single point with density of states (18 atoms, 144 k-points, 714-point k-mesh for the density of states, spin-polarised): 3.4 min on 16 vCPUs (AMD EPYC)."]}}